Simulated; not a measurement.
{"formula": "TmAcWO6", "space_group": "P312", "property": "point defect", "of": {"defect": "Ac vacancy"}, "method": {"name": "HSE06 supercell at one k-point, with the atoms held where r²SCAN left them after a search in PBEsol, and corrected for its size", "program": "VASP 6.6.1, with our DFT code for the band gap and the permittivities, and pydefect 0.10.1 for the correction", "known_error": "This sort of defect wasn't checked systematically, but donors' levels deeper than 0.1 eV were 0.3 eV from measured ones on average, and anion vacancies' 0.5 eV."}, "notes": ["Charges from +1 to −3 were calculated, in a supercell of 54 atoms whose images lie 9.5 Å apart. There, at one mean-value k-point, away from Γ, VASP relaxed 28 defect structures with PBEsol, and then, with r²SCAN, the best at each charge that the defect held. A relaxation stops, often at its first step in the second functional, once it is predicted to gain under 4 meV more in the first or 8 meV in the second, and that gain is counted. One that runs out of steps may have up to 50 meV left. The size correction (after Kumagai and Oba) uses a static permittivity of 22 to 23 by axis.", "Each charge's spin was chosen at a k-point that splits degenerate levels, and in PBEsol unless another came close there, so a higher one may be the true one. Only the nearest neighbours are listed, so longer bonds may be left out.", "In such a compound of W, HSE06's gap may be too wide as well as too narrow, and the levels' depths err with it.", "The remaining notes are on the crystal's structure and ground state.", "Tm is calculated as trivalent, with its 4f electrons held in the core, so their moment and levels are left out. Its PAW file is pslibrary's, regenerated with an added f projector that was set by agreement with VASP.", "Tm's empty 4f level may really lie below the conduction band, and narrow the gap.", "The gap in r²SCAN is usually too narrow, unless a real 4f level lies inside it.", "With spin–orbit coupling a gap in r²SCAN is usually too narrow, so it needn't be nearer the real one than the gap without.", "The ground state's values with spin–orbit coupling are our DFT code's without it, plus the changes that VASP finds in r²SCAN, since our DFT code can't add it with our PAW files that hold 4f electrons in the core."], "caution": "Some of these results are doubtful; see the notes after them.", "values": {"host_band_gap_eV": 4.68, "stable_charges": null, "transition_levels": [{"charges": "+1/-3", "above_valence_band_eV": null, "below_conduction_band_eV": null}]}, "structure": {"cell": {"a": 5.498, "c": 5.224}, "sites": [["Tm", "1a", 0, 0, 0], ["Ac", "1d", "1/3", "2/3", 0.5], ["W", "1e", "2/3", "1/3", 0], ["O", "6l", 0.3692, 0.0546, 0.7906]], "relaxed_in": "r²SCAN", "starting_structure": "a calculated one from the Alexandria database"}, "ground_state": {"method": "r²SCAN", "program": "our DFT code", "energy_above_hull_meV_per_atom": 65, "magnetic_order_without_4f_moments": "none"}, "notes_on_the_results": {"notes": ["VASP then ran HSE06 on five of the defect's structures and on the perfect cell, with the atoms held. Those are the states that were stable in r²SCAN or might become so, and the hybrid hasn't tested any other charge. The valence-band top is the perfect cell's highest level, moved by r²SCAN's step from its k-point to the true top, and the gap of 4.7 eV is HSE06's by our DFT code. These values leave out spin–orbit coupling, which narrows the ground state's gap by 0.13 eV. The 4f electrons of Tm are held in the core, so any band edge, level or trapping that they would bring is left out.", "As the Fermi level rises through the gap, the defect's charge seems to go from +1 to −3. (+1/−3) isn't settled: at a charge of −1, a further hole may well be held like the one before it, but this method can't show by how much. The charge of +1 may not be stable at all, since the state at a charge of −1 may lie lower.", "Counting from the valence-band top, the study from r²SCAN's energies, in the same gap, has (+1/−3) unsettled at 1.48 eV. Not all of that study's levels are settled.", "At a charge of −3, its 6 nearest O (at first 2.54 Å away) move about 0.15 Å outwards. At a charge of +1, with two unpaired electrons and 97% of the atoms' spin on two O, one O atom nearby moves 2.4 Å, into the empty site, and then has 1 O at 1.22 Å.", "At a charge of 0, HSE06 leaves a force of 2.0 eV/Å, net of any in the perfect cell, on an atom of a localised state that misses being stable by 0.50 eV, so that state might gain up to some tenths of an eV by relaxing.", "At a charge of +1, 0 and −1 at least one starting structure didn't settle, or rearranged the whole cell, and is left out. At a charge of −1 or above, the vacancy's holes can bond the anions around it in many ways. So further starting structures brought those anions together, or moved one towards the empty site. The most promising new structures, if any, were also relaxed in r²SCAN, and count where it finds them clearly lower. A still lower one isn't ruled out.", "These further numbers aren't settled. By HSE06's own states, at +1, 0, −1, −2 and −3, (−1/−2) lies 0.11 eV inside the valence band, and (+1/−3) lies 1.59 eV above the valence-band top.", "The remaining notes are on the crystal's structure and ground state.", "The ground state's band edges weren't searched for again with spin–orbit coupling, so its gap with that may be too wide."]}, "run_times": {"this_property": ["Our DFT code, r²SCAN single point (9 atoms, 81 k-points): 8 s on 4 vCPUs (Intel Xeon).", "Our DFT code, HSE06 single point with band energies (9 atoms, 4×4×4 k-mesh, bands at 1 k-point): 1.9 min on 16 vCPUs (Intel Xeon).", "Our DFT code, r²SCAN single point with band energies (9 atoms, 150 k-points, bands at 4 k-points): 15 s on 4 vCPUs (Intel Xeon).", "Our DFT code, r²SCAN DFPT Γ-point phonons, permittivity and Born charges with their ground state (9 atoms, 81 k-points, 160-point k-mesh for the field's response in a reduced basis, 432-point k-mesh for the sum of the electric susceptibility): 3.6 min on 16 vCPUs (Intel Xeon).", "pydefect, finite-size charge corrections, 35 runs: 1 to 3 s each on 4 vCPUs, summing to 87 s.", "Its runs, timed or not, include those on the perfect crystal, and the semilocal search for the defect's structures."]}}